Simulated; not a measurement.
{"formula": "Rb2AgVSe4", "space_group": "Fddd", "property": "phonon spectrum", "method": {"name": "harmonic phonons by finite displacements in r²SCAN+rVV10", "program": "The DFT code for the forces and phonopy 4.13 for the interpolation, with our own scripts for the force constants and sums", "known_error": "In our tests of r²SCAN on insulators without moments, the highest optical frequency at Γ, without any longitudinal shift, was typically 1.3% from the measured one (91 crystals) and the entropy at 298 K 1.2% (62), with nine in ten within about 6 and 4%, but one soft polar mode was 30% too low."}, "notes": ["The force constants are from frozen waves at 5 distinct wavevectors, on a superlattice that is at least 11 Å across.", "The LO–TO splitting is from Born charges and ε∞ found by perturbation theory with r²SCAN.", "The optical frequencies at Γ are without the shift of the longitudinal modes.", "The sums over the modes are given whether or not the crystal survives to each temperature, and leave out anharmonicity and thermal expansion.", "An instability between the calculated wavevectors could be missed, as could a weak one to a uniform strain.", "The Debye temperature is that of a Debye spectrum with the same mean frequency, and can lie far from the usual one, which rests on the sound waves.", "The dispersion's lines are in the reciprocal axes of the conventional cell, and run from Γ up to the wave that doubles the primitive cell. A point with * is interpolated, which is least sure for the lowest branches, and can make a real mode imaginary. At ζ = 0 the longitudinal modes have their shift for that direction.", "Wavevectors q are in the reciprocal axes of the conventional cell. After ≡ comes the shortest equivalent one.", "The remaining notes are on the crystal's structure and ground state.", "r²SCAN+rVV10 puts Cu's and Ag's filled d levels too high, so such a compound's gap is typically 0.6 to 1.1 eV too narrow, and can close."], "structure": {"origin_choice": 2, "cell": {"a": 5.973, "b": 13.63, "c": 23.677}, "sites": [["Rb", "16g", 0.125, 0.125, 0.4429], ["Ag", "8a", 0.125, 0.125, 0.125], ["V", "8b", 0.125, 0.125, 0.625], ["Se", "32h", 0.0843, 0.2745, 0.9327]], "relaxed_in": "r²SCAN+rVV10", "starting_structure": "a measured one from the Crystallography Open Database"}, "values": {"has_imaginary_modes": false, "highest_frequency_cm-1": 373, "optical_frequencies_at_gamma_cm-1": [14, 23, 27, 40, 44, 47, 48, 49, 61, 66, 66, 71, 71, 76, 78, 85, 86, 87, 87, 92, 92, 111, 116, 117, 119, 119, 121, 121, 127, 147, 148, 151, 151, 163, 163, 189, 191, 235, 237, 356, 357, 361, 364, 365, 370], "highest_longitudinal_frequency_at_gamma_cm-1": 371, "frequencies_at_zone_boundary_cm-1": {"q = (0, 0, 1)": [11, 11, 21, 21, 32, 32, 32, 32, 46, 46, 54, 54, 68, 68, 71, 71, 72, 72, 88, 88, 91, 91, 95, 95, 114, 114, 117, 117, 121, 121, 125, 125, 148, 148, 151, 151, 163, 163, 190, 190, 236, 236, 356, 356, 363, 363, 370, 370], "q = (1, 0, 0) ≡ (0, 1, 1)": [22, 22, 34, 34, 34, 34, 46, 46, 46, 46, 57, 57, 68, 68, 68, 68, 75, 75, 85, 85, 88, 88, 89, 89, 114, 114, 116, 116, 119, 119, 126, 126, 149, 149, 150, 150, 165, 165, 191, 191, 236, 236, 358, 358, 364, 364, 368, 368], "q = (0, 1, 0)": [25, 25, 30, 30, 45, 45, 45, 45, 45, 45, 48, 48, 65, 65, 73, 73, 76, 76, 83, 83, 85, 85, 92, 92, 114, 114, 116, 116, 119, 119, 126, 126, 149, 149, 150, 150, 165, 165, 191, 191, 236, 236, 358, 358, 364, 364, 369, 369], "q = (1/2, 1/2, 1/2)": [27, 31, 34, 35, 38, 38, 42, 44, 49, 50, 59, 64, 70, 72, 73, 75, 78, 78, 80, 82, 87, 87, 97, 98, 102, 103, 110, 113, 120, 122, 126, 129, 151, 151, 152, 152, 172, 172, 180, 182, 238, 239, 365, 365, 366, 366, 367, 373]}, "dispersion_cm-1": {"(ζ, 0, 0)": {"ζ = 0": [0, 0, 0, 14, 23, 27, 40, 44, 47, 49, 49, 64, 66, 66, 71, 71, 76, 78, 85, 86, 87, 90, 91, 92, 111, 117, 119, 119, 121, 121, 122, 127, 147, 148, 151, 151, 163, 163, 189, 191, 235, 237, 357, 361, 365, 365, 370, 371], "ζ = 1/2*": [22, 30, 32, 36, 37, 40, 43, 48, 49, 51, 61, 66, 67, 69, 72, 73, 76, 78, 83, 85, 89, 91, 93, 94, 103, 104, 110, 114, 120, 122, 125, 129, 150, 150, 152, 152, 172, 172, 180, 182, 238, 239, 364, 365, 366, 366, 369, 371], "ζ = 1": [22, 22, 34, 34, 34, 34, 46, 46, 46, 46, 57, 57, 68, 68, 68, 68, 75, 75, 85, 85, 88, 88, 89, 89, 114, 114, 116, 116, 119, 119, 126, 126, 149, 149, 150, 150, 165, 165, 191, 191, 236, 236, 358, 358, 364, 364, 368, 368]}, "(0, ζ, 0)": {"ζ = 0": [0, 0, 0, 14, 23, 27, 40, 46, 47, 48, 49, 61, 66, 66, 71, 73, 76, 78, 85, 86, 87, 91, 92, 99, 111, 116, 117, 119, 119, 121, 122, 127, 147, 148, 151, 152, 163, 163, 189, 191, 235, 237, 356, 357, 365, 365, 370, 371], "ζ = 1/2*": [12, 20, 23, 30, 34, 34, 34, 47, 47, 47, 48, 56, 66, 68, 69, 74, 75, 79, 83, 85, 86, 89, 90, 97, 112, 116, 116, 118, 119, 120, 124, 127, 148, 148, 150, 151, 164, 164, 190, 191, 235, 236, 358, 360, 362, 366, 367, 370], "ζ = 1": [25, 25, 30, 30, 45, 45, 45, 45, 45, 45, 48, 48, 65, 65, 73, 73, 76, 76, 83, 83, 85, 85, 92, 92, 114, 114, 116, 116, 119, 119, 126, 126, 149, 149, 150, 150, 165, 165, 191, 191, 236, 236, 358, 358, 364, 364, 369, 369]}, "(0, 0, ζ)": {"ζ = 0": [0, 0, 0, 14, 23, 27, 40, 44, 47, 48, 50, 61, 66, 66, 71, 71, 76, 78, 86, 87, 87, 91, 92, 98, 111, 116, 117, 119, 120, 121, 121, 127, 148, 148, 151, 151, 163, 163, 189, 191, 235, 237, 356, 357, 361, 365, 370, 371], "ζ = 1/2*": [7, 7, 18, 19, 22, 26, 38, 42, 45, 48, 51, 62, 64, 68, 70, 71, 74, 74, 87, 88, 91, 91, 92, 97, 111, 116, 116, 118, 120, 121, 123, 127, 148, 148, 151, 151, 163, 163, 190, 190, 236, 237, 356, 357, 362, 364, 370, 371], "ζ = 1": [11, 11, 21, 21, 32, 32, 32, 32, 46, 46, 54, 54, 68, 68, 71, 71, 72, 72, 88, 88, 91, 91, 95, 95, 114, 114, 117, 117, 121, 121, 125, 125, 148, 148, 151, 151, 163, 163, 190, 190, 236, 236, 356, 356, 363, 363, 370, 370]}}, "density_of_states": {"bin_width_cm-1": 20, "percent_of_modes": [1, 11, 11, 14, 12, 10, 7, 8, 4, 4, 0, 4, 0, 0, 0, 0, 0, 1, 11]}, "mean_frequency_cm-1": 132, "mean_frequency_by_element_cm-1": {"Rb": 70, "Ag": 89, "V": 300, "Se": 133}, "debye_temperature_of_the_mean_frequency_K": 254, "widest_gap_cm-1": 117, "branch_groups": [{"branches": 32, "range_cm-1": [0, 129], "kinetic_energy_percent": {"Se": 45, "Rb": 37, "Ag": 14}}, {"branches": 4, "range_cm-1": [147, 152], "kinetic_energy_percent": {"Se": 73, "Ag": 24}}, {"branches": 2, "range_cm-1": [163, 172], "kinetic_energy_percent": {"Se": 87, "Ag": 11}}, {"branches": 2, "range_cm-1": [180, 191], "kinetic_energy_percent": {"Se": 82, "Ag": 14}}, {"branches": 2, "range_cm-1": [235, 239], "kinetic_energy_percent": {"Se": 98}}, {"branches": 6, "range_cm-1": [356, 373], "kinetic_energy_percent": {"V": 76, "Se": 24}}], "zero_point_energy_meV_per_atom": 24.6, "vibrational_free_energy_meV_per_atom": {"50 K": 23, "100 K": 15, "200 K": -14, "298 K": -54, "600 K": -219, "1000 K": -499}, "vibrational_entropy_J_per_K_mol_atoms": {"50 K": 9.2, "100 K": 20.0, "200 K": 34.3, "298 K": 43.6, "600 K": 60.5, "1000 K": 73.2}, "isochoric_heat_capacity_J_per_K_mol_atoms": {"50 K": 12.3, "100 K": 18.5, "200 K": 22.5, "298 K": 23.7, "600 K": 24.6, "1000 K": 24.8}, "isochoric_specific_heat_at_298_K_J_per_g_K": 0.294, "mean_on_site_force_constant_N_per_m": {"Rb": 28, "Ag": 70, "V": 312, "Se": 113}, "rms_displacement_along_one_axis_at_298_K_Å": {"Rb": 0.183, "Ag": 0.173, "V": 0.122, "Se": 0.152}, "rms_displacement_along_one_axis_at_0_K_Å": {"Rb": 0.058, "Ag": 0.052, "V": 0.044, "Se": 0.05}, "rms_displacement_by_axis_at_298_K_Å": {"Rb": {"a": 0.2, "b": 0.189, "c": 0.157}, "Ag": {"a": 0.114, "b": 0.177, "c": 0.213}, "V": {"a": 0.103, "b": 0.131, "c": 0.131}, "Se": {"a": 0.132, "b": 0.163, "c": 0.158}}}, "ground_state": {"method": "r²SCAN+rVV10", "program": "dft", "energy_above_hull_meV_per_atom": 0, "magnetic_order": "none"}, "notes_on_the_results": {"notes": ["The zone's boundary is listed only where a wave doubles the cell. The softest mode there has 49% of its kinetic energy on Se, 27% on Rb and 17% on Ag."]}, "run_times": {"this_property": ["r²SCAN+rVV10 single point, 60 runs: from 15 s (16 atoms, 96 k-points) to 78 s (32 atoms, 48 k-points) on 16 vCPUs (AMD EPYC), summing to 51 min.", "r²SCAN DFPT permittivity and Born charges with their ground state (16 atoms, 81 k-points, further k-points of its own for the field's response): 46 s on 16 vCPUs (AMD EPYC).", "phonopy, phonon spectrum and thermal properties from given force constants (16 atoms): 9 s on 4 vCPUs (Intel Xeon).", "phonopy, phonon density of states from given force constants (16 atoms): 4 s on 4 vCPUs (Intel Xeon).", "phonopy, phonon dispersion from given force constants (16 atoms): 1 s on 4 vCPUs (Intel Xeon).", "Together these used 14 vCPU-hours."]}}